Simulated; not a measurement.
{"formula": "V2O5", "space_group": "Pmmn", "property": "relaxed structure and ground state", "method": {"name": "r²SCAN", "program": "VASP 6.6.1", "in_general": "The crystal is relaxed with density functional theory in VASP, a plane-wave PAW code, using r²SCAN, a meta-GGA functional, with spin. DFT starts from a learned potential's guess (PET-MAD or PET-OMat) where that lies near the starting structure, and from the starting structure too where the guess goes far. A few collinear magnetic orders are tried wherever a moment survives, and the relaxation keeps the starting symmetry unless such an order lowers it. All this is at 0 K, for perfectly ordered crystals, without zero-point energy, spin–orbit coupling, a Hubbard U or long-range dispersion forces. VASP gives the energies, forces and stresses, and our own optimiser moves the atoms and the cell, with the stress corrected for the finite cutoff."}, "structure": {"origin_choice": 2, "cell": {"a": 3.541, "b": 11.523, "c": 4.362}, "sites": [["V", "4e", 0.25, 0.1016, 0.1135], ["O", "2a", 0.25, 0.25, 1.0067], ["O", "4e", 0.25, 0.1036, 0.4744], ["O", "4e", 0.25, 0.5686, 0.9942]], "relaxed_in": "r²SCAN", "starting_structure": "a measured one from the Crystallography Open Database", "before_relaxation": {"space_group": "Pmmn", "origin_choice": 2, "cell": {"a": 3.564, "b": 11.512, "c": 4.368}, "sites": [["V", "4e", 0.25, 0.1012, 0.1083], ["O", "2a", 0.25, 0.25, 0.999], ["O", "4e", 0.25, 0.1043, 0.469], ["O", "4e", 0.25, 0.5689, 0.997]]}}, "values": {"volume_Å3_per_atom": 12.71, "density_g_per_cm3": 3.39, "formation_energy_eV_per_atom": -2.479, "cohesive_energy_eV_per_atom": 5.81, "band_gap_eV": 2.18, "least_direct_gap_eV": 2.45, "magnetic_order": "none"}, "measured": ["Measured at 292 K: a = 3.564 Å, b = 11.512 Å and c = 4.368 Å (Enjalbert and Galy, Acta Crystallographica C, 1986; COD 2020756). The relaxed volume is 0.7% smaller. In the measured cell, the relaxed fractional coordinates put every atom within 0.04 Å of its measured place."], "notes_on_the_results": {"notes": ["Relaxed V₂O₅: space group Pmmn, 14 atoms in the primitive cell, 12.71 Å³ per atom, 3.39 g/cm³", "Neighbours: V has 5 O (1 at 1.57 and 4 at 1.77 to 2.03 Å) [distorted VO₅ square pyramid]. O1 has 2 V at 1.77 Å (150° apart). O2 has 1 V at 1.57 Å. O3 has 3 V (2 at 1.87 and 1 at 2.03 Å). The shortest V–V distance is 3.10 Å.", "The strongest bonds, judged by their lengths, form layers, and the shortest contact between those is V–O at 2.79 Å. The longer bonds between the layers would make it count as three-dimensional if all were about 0.1 Å shorter, so calling it layered says little about how firmly the layers hold.", "Formation energy: −2.479 eV per atom, from bcc V (space group Im-3m) and O₂ molecules.", "Magnetism: no moments survive from a start with parallel spins.", "Band gap (r²SCAN): 2.18 eV, indirect, from a point near k = (0.45, 0, 0.5) to Γ. The least direct gap is 2.45 eV, at the zone-boundary point k = (0, 0, 0.5). Here k is in the reciprocal axes of the conventional cell."]}, "run_times": {"this_calculation": ["VASP, r²SCAN single point (14 atoms, 24 k-points, spin-polarised, light settings): 5.2 min on 4 vCPUs (AMD EPYC).", "The learned potential PET-OMat, finite-difference Hessian to precondition DFT's relaxation, 3 runs (14 atoms): 10 to 11 s each on 4 vCPUs, summing to 31 s.", "VASP, r²SCAN relaxation, 2 runs (14 atoms): 12 min (32 k-points, 4 steps) and 19 min (24 k-points, 10 steps) on 4 vCPUs (AMD EPYC).", "VASP, r²SCAN relaxation (14 atoms, 112 k-points, 3 steps): 5.9 min on 16 vCPUs (AMD EPYC).", "VASP, r²SCAN single point with band energies (14 atoms, 60 k-points, bands at 104 k-points): 17 min on 4 vCPUs (AMD EPYC).", "Together these used 5.1 vCPU-hours."]}}